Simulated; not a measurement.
{"property": "capture of carriers at a defect's level", "host": "Hf₀.₅Zr₀.₅O₂ in hafnia's polar orthorhombic form, with Hf and Zr in alternate (001) planes", "formula": "HfZrO4", "space_group": "Pc", "defect": "C on a site of O next to Ta on a site of Hf", "symbol": "C_O–Ta_Hf", "level": "(-1/-2)", "lies_on": "site 3 of O's 4 kinds (2 Hf and 2 Zr at a mean 2.19 Å in the crystal)", "series": ["Capture at the levels of C_O–Ta_Hf in Hf₀.₅Zr₀.₅O₂ in hafnia's polar orthorhombic form, with Hf and Zr in alternate (001) planes", "Capture at the (-1/-2) level of C_O in Hf₀.₅Zr₀.₅O₂ in hafnia's polar orthorhombic form, with Hf and Zr in alternate (001) planes, alone and with a neighbouring defect", "Capture at the (-1/-2) level of Ta_Hf in Hf₀.₅Zr₀.₅O₂ in hafnia's polar orthorhombic form, with Hf and Zr in alternate (001) planes, alone and with a neighbouring defect"], "method": "Every value is calculated by DFT, and not measured, in our plane-wave PAW DFT code. Each is under its method's name: the screened hybrid HSE06; DD-r²SCAN, which is r²SCAN with a share of 1/ε∞ = 0.205 of unscreened exact exchange; the middle-range hybrid HISS; or plain r²SCAN, whose gap is too narrow. The cell has 144 sites, on r²SCAN's lattice, with one mean-value k-point and smooth cutoffs centred on 510 eV (HSE06 and HISS) and 540 eV (DD-r²SCAN and r²SCAN). Each charge's start came from a search of many sites, shapes and spins in r²SCAN and HSE06, on an earlier build. HSE06 relaxed those starts. To find two states that a downhill path joins, one charge's structure is then given the other charge and relaxed. Each method relaxed both states at those spins, and followed each along the line through the minima, with closed shells kept unpolarised. Lower electronic states were searched for at both minima's structures, and not at the other points. The points take a looser SCF tolerance than the default, which moved a test's energy by under 0.2 meV. Where the carrier leaves its orbital on the defect, the difference of the two curves is extended as a straight line. Levels have Kumagai and Oba's correction (Phys. Rev. B 89, 195205), and count from that method's own band edges. The ions beyond the cell are added, as a second vibration that a point charge displaces, to the relaxation energies, Huang–Rhys factors, light, barriers and cross-sections. Cross-sections follow Alkauskas, Yan and Van de Walle (Phys. Rev. B 90, 075202), on each method's anharmonic curves. All take HSE06's electron–phonon coupling with the bands within 26 meV of the edge, uncorrected for the cell's charge, and a point charge's Sommerfeld factor at HSE06's harmonic mean mass. That analysis is by our own code. There is no spin–orbit coupling, dispersion term, vibrational entropy or narrowing of the gap by vibrations.", "lab_check": {"result": "This kind missed most of the marks that were set before it was compared with measurements. Only its levels passed. The figures are HSE06's, mostly for Si, Ge and GaN, and no gate oxide or silicon nitride was checked.", "levels": "Passed in HSE06 and DD-r²SCAN, and missed in the other two. 55 of 57 were found, and missed by 0.13 eV on average (10% of the gap), and by up to 0.67. DD-r²SCAN's missed by 0.13, HISS's by 0.18 and r²SCAN's by 0.28. Differences within a host missed by 0.14 eV, which is 90% of their mean size, though those over 0.2 eV had the right sign in 93% of pairs. The only three in oxides (Ga₂O₃ and ZnO) were all about 0.4 eV too shallow (34 to 71% of their depth). HSE06's gaps of GaN and AlN are 8% too narrow, and the other hybrids' 5 to 16% too wide. Oxides' gaps may be further off.", "relaxation_energies": "Missed. 20 were too large by 0.17 eV on average (53% of the measured mean), as an offset and not a factor, and the other hybrids' were larger still. In GaN about 0.07 eV of that comes from how the measured ones are defined. Changes within a host were good to 28%, and those over 0.1 eV had the right sign in 96% of pairs. Ten phonon energies were 37% too low, largely as they leave out the ions beyond the cell.", "light": "Missed. All 16 energies were too low, by 0.45 eV on average (17%; DD-r²SCAN's missed by 12% and HISS's by 11%) and by up to 1.3 in ZnO, though changes over 0.2 eV within a host all had the right sign. Ten widths in GaN were within 11% on average, but their order was unreliable.", "cross_sections": "Missed badly. 30 of 44 got a value. The 16 that release under three times their relaxation energy were off by a median factor of 10, and by up to 10⁵. The other 14 were off by a median factor of about 6,000, and by up to 10¹⁰ or more, nearly all too low, as were all 7 at attractive centres.", "barriers": "Missed. The cross-sections' own had a value for only 11, which missed by 0.02 eV on average, or as much as their size. Of the 16 classical barriers on the curves, 8 were under 0.1 eV, and the rest were 0.12 to 2.3 eV. So a high barrier or a small cross-section here doesn't show that the real capture is slow."}, "known_error": "A random sample, of 69 levels of 25 defects, was repeated in HSE06 in a cell about twice as large, at one k-point. In gaps over 2 eV the levels moved by 0.3% of the gap on average, the relaxation energies by 1.5% of their mean and the barriers by 5% of theirs. In narrower gaps those were 1.3%, 7% and 27%, the last mostly in a few cases. Cross-sections typically moved under twofold, but at worst by over 10⁵ (in Ge). By the later, fuller set of those repeats, about one in nine distances between the minima, and one in seven Huang–Rhys factors, moved by 10% or more. Searching 26 crossings in all coordinates changed their barriers by about 20% of their mean, and lowered 5 by over 0.1 eV. In a small cell, VASP's HSE06 repeated 172 sums of the two relaxation energies to 0.3% of their mean in the wider gaps, and to 0.5% in the narrower. In one more it ended in another electronic state, and was 55% higher. A barrier that rests on an extended curve is rough. Searching 61 defects again, with three times the random moves, found a lower state at 7 of their 183 stable charges (4%).", "definitions": "Q is the mass-weighted distance along the straight line from the higher charge's minimum (x = 0) to the lower's (x = 1). A charge's relaxation energy is its energy at the other's structure above its own minimum. Its phonon energy is from the cell's curvature along Q about that minimum, and its Huang–Rhys factor counts the phonons in its relaxation. A barrier on the curves is the least classical energy at which the two states meet, with the carrier at its band's edge. Tunnelling or a crossing off the line can make a real activation energy far lower, and a repulsive centre's field adds to it. Marcus's is (released − λ)²/4λ, for the mean relaxation energy λ, where the two are within twofold. A capture is inverted if it releases more than the final charge's relaxation energy. Light's energies are vertical ones, between the level and that band's edge. They're given where they lie in the gap and both charges keep the carrier on the defect, and don't show that it glows. A width is at half height, for a Gaussian. It takes one vibration along the line for all those in the cell, and so is narrower than they would give wherever soft and stiff ones both take part. A cross-section is for direct capture by many phonons alone, into one final structure, and is the coefficient over √(3kT/m), with the density-of-states mass. It leaves out capture through excited or hydrogen-like states, other vibrations, Auger capture and light, so a real one can be far larger. The carrier is taken to be in its band, though many oxides trap holes by themselves. A host's atom between the sites, with an empty site beside it, has sometimes just swung aside by about 1 Å, with its bonds whole. A small v is a vacancy.", "notes_with_values_in_HSE06_unless_they_name_another_method": ["In this host HSE06 traps a hole with no defect, about 0.35 eV from its band's edge. So a defect binds one only by as much as its level is deeper than that.", "Some of these results are doubtful; see the notes after them."], "band_gap_eV": {"HSE06": 5.62, "DD-r²SCAN": 6.33, "HISS": 6.49, "r²SCAN": 4.47}, "level_above_valence_band_eV": {"HSE06": 5.27, "DD-r²SCAN": 5.62, "HISS": 5.92, "r²SCAN": 4.47}, "distance_between_the_minima_u½Å": {"HSE06": 3.9, "DD-r²SCAN": 3.92, "HISS": 3.72, "r²SCAN": 3.6}, "longest_move_of_an_atom_Å": {"HSE06": 0.27, "DD-r²SCAN": 0.27, "HISS": 0.28, "r²SCAN": 0.22}, "part_of_each_relaxation_energy_from_ions_beyond_the_cell_eV": 0.29, "states": [{"charge": -1, "net_spin_μB": 0, "structure_in_HSE06": "One C lies on a 4-fold site of O, with 1 Ta at 1.96 Å, 2 Zr at 2.12 to 2.19 Å, 1 Hf at 2.23 Å and 4 O at 2.54 to 2.68 Å. One Ta lies on a 7-fold site of Hf, with 1 C at 1.96 Å and 6 O at 2.02 to 2.27 Å. Those two atoms are 1.96 Å apart.", "relaxation_energy_eV": {"HSE06": 1.21, "DD-r²SCAN": 1.24, "HISS": 1.23, "r²SCAN": 1.1}, "phonon_energy_meV": {"HSE06": 26, "DD-r²SCAN": 26, "HISS": 27, "r²SCAN": 26}, "Huang_Rhys_factor": {"HSE06": 40.0, "DD-r²SCAN": 40.0, "HISS": 38.0, "r²SCAN": 35.0}}, {"charge": -2, "net_spin_μB": 1, "structure_in_HSE06": "One C lies on a 4-fold site of O, with 1 Ta at 1.98 Å, 2 Zr at 2.12 to 2.18 Å, 1 Hf at 2.20 Å and 4 O at 2.61 to 2.75 Å. One Ta lies on a 7-fold site of Hf, with 1 C at 1.98 Å and 6 O at 2.10 to 2.75 Å. Those two atoms are 1.98 Å apart.", "relaxation_is_a_rough_one_from_an_extended_curve_in": "HSE06 and r²SCAN", "relaxation_energy_eV": {"HSE06": 0.83, "DD-r²SCAN": 0.85, "HISS": 0.91, "r²SCAN": 0.74}, "phonon_energy_meV": {"HSE06": 20, "DD-r²SCAN": 21, "HISS": 22, "r²SCAN": 19}, "Huang_Rhys_factor": {"HSE06": 30.0, "DD-r²SCAN": 30.0, "HISS": 31.0, "r²SCAN": 28.0}}], "electron_capture": {"reaction": "C_O–Ta_Hf(-1) + e⁻ → C_O–Ta_Hf(-2)", "centre": "repulsive", "energy_released_eV": {"HSE06": 0.35, "DD-r²SCAN": 0.71, "HISS": 0.58, "r²SCAN": 0.0}, "barrier_rests_on_an_extended_curve_in": "HSE06 and r²SCAN", "barrier_on_the_curves_eV": {"HSE06": 0.09, "DD-r²SCAN": 0.01, "HISS": 0.05}, "Marcus's_barrier_eV": {"HSE06": 0.11, "DD-r²SCAN": 0.03, "HISS": 0.06, "r²SCAN": 0.23}, "absorbed_light_that_frees_the_carrier_eV": {"HSE06": 1.56, "DD-r²SCAN": 1.95, "HISS": 1.81, "r²SCAN": 1.09}, "doubts_on_the_cross_section": "The coupling along the line is very weak, as it is where symmetry forbids it, so other vibrations, or a band just past the edge, may carry the capture.", "direct_multiphonon_cross_section_at_300_K_cm²": {"HSE06": 2.8e-19, "DD-r²SCAN": 7.3e-18, "HISS": 1.7e-18, "r²SCAN": 1.6e-21}, "its_range_among_the_hybrids_in_decades": 1.4, "in_HSE06": {"coupling_eV_per_u½Å": 0.0033, "coupling_taken_at": "C_O–Ta_Hf(-2)", "Sommerfeld_factor_at_300_K": 0.015, "coefficient_at_300_K_cm³_per_s": 2.4e-12, "cross_section_cm²": {"150 K": 2.4e-20, "450 K": 9.1e-19}, "its_activation_energy_near_300_K_eV": 0.08}}, "hole_capture": {"reaction": "C_O–Ta_Hf(-2) + h⁺ → C_O–Ta_Hf(-1)", "centre": "attractive", "energy_released_eV": {"HSE06": 5.27, "DD-r²SCAN": 5.62, "HISS": 5.92, "r²SCAN": 4.47}, "barrier_on_the_curves_eV": {"HSE06": "over 2.5", "DD-r²SCAN": "over 2.5", "HISS": "over 2.5", "r²SCAN": "over 2.5"}, "Marcus's_barrier_eV": {"HSE06": "over 2.5", "DD-r²SCAN": "over 2.5", "HISS": "over 2.5", "r²SCAN": "over 2.5"}, "emitted_light_eV": {"HSE06": 4.06, "DD-r²SCAN": 4.38, "HISS": 4.69, "r²SCAN": 3.37}, "its_width_at_0_K_eV": {"HSE06": 0.49, "DD-r²SCAN": 0.49, "HISS": 0.5, "r²SCAN": 0.49}, "doubts_on_the_cross_section": "In HSE06 the capture releases over three times its relaxation energy, where one vibration gives far too little, and other routes usually take over. An attractive centre often captures much faster through its hydrogen-like states.", "direct_multiphonon_cross_section_at_300_K_cm²": {"HSE06": "under 1e-24", "DD-r²SCAN": "under 1e-24", "HISS": "under 1e-24", "r²SCAN": "under 1e-24"}, "in_HSE06": {"coupling_eV_per_u½Å": 0.013, "coupling_taken_at": "C_O–Ta_Hf(-2)", "Sommerfeld_factor_at_300_K": 18.0}}, "agreement_between_methods": {"the_level_lies": {"in the gap's upper half": "HSE06, DD-r²SCAN and HISS", "outside the gap": "r²SCAN"}, "the_lower_barrier_on_the_curves_is": {"the electron's": "HSE06, DD-r²SCAN, HISS and r²SCAN"}, "the_electron's_capture_is": {"not inverted": "HSE06, DD-r²SCAN, HISS and r²SCAN"}, "the_hole's_capture_is": {"inverted": "HSE06, DD-r²SCAN, HISS and r²SCAN"}, "range_of_λ_among_the_hybrids_as_percent_of_its_mean": 5}, "atoms_in_HSE06": {"orbital_that_takes_the_carrier": "By Löwdin's projections at x = 0.5 and one k-point, which can make like atoms differ, it has 54% on Ta1 (mostly d) and 10% on Zr3 (mostly d), and 4% on the half of the atoms that is furthest from the defect.", "bonds_and_near_distances_that_change_most_Å_from_-1_to_-2": ["O6–Ta1 2.268 → 2.750", "O3–Zr5 3.131 → 2.904", "O6–Zr1 2.272 → 2.159", "Zr4–O5 2.241 → 2.143", "O2–Ta1 2.082 → 2.167", "Zr6–O6 2.102 → 2.021"], "columns": "atom | place at x = 0, in Å from the defect's middle | move to x = 1, in Å | moments at x = 0 and 1, in μB | Bader charges likewise", "nearest_atoms": ["C1 | 0.48 -0.63 -0.58 | 0.02 0.01 0.01 | 0.00 0.00 | -1.77 -1.85", "Ta1 | -0.48 0.63 0.58 | 0.19 0.06 0.12 | 0.00 0.56 | 2.80 2.48", "O1 | -1.42 2.27 -0.13 | 0.01 0.01 0.05 | 0.00 0.01 | -1.36 -1.37", "O2 | -1.85 -0.30 1.85 | -0.03 0.02 -0.04 | 0.00 0.01 | -1.37 -1.38", "O3 | 1.15 1.79 -0.08 | -0.01 0.14 -0.16 | 0.00 0.04 | -1.36 -1.37", "Zr1 | -0.84 -1.63 -1.89 | -0.01 0.02 0.03 | 0.00 0.01 | 2.60 2.61", "O4 | 0.00 1.69 2.39 | -0.01 0.00 0.13 | 0.00 0.02 | -1.35 -1.37", "Zr2 | 1.72 0.64 -1.86 | -0.01 0.00 -0.01 | 0.00 0.01 | 2.63 2.62", "O5 | 0.72 -0.64 1.95 | -0.02 -0.11 0.08 | 0.00 0.04 | -1.36 -1.38", "Hf1 | 2.08 -1.62 0.60 | -0.01 0.01 0.00 | 0.00 0.03 | 2.68 2.66", "O6 | -2.17 -0.30 -0.62 | -0.15 -0.17 -0.14 | 0.00 0.01 | -1.36 -1.34", "O7 | 0.72 -0.66 -3.25 | -0.01 0.00 -0.01 | 0.00 0.00 | -1.39 -1.39", "O8 | 3.21 -0.27 -0.65 | 0.01 0.02 -0.01 | 0.00 0.00 | -1.39 -1.40", "Zr3 | 1.77 0.71 3.17 | -0.01 -0.02 -0.01 | 0.00 0.12 | 2.73 2.66", "Zr4 | -0.85 -1.66 3.17 | -0.02 0.01 -0.01 | 0.00 0.02 | 2.74 2.73", "Zr5 | -0.84 3.36 -1.91 | 0.02 -0.05 0.05 | 0.00 0.01 | 2.74 2.73", "Zr6 | -3.49 0.70 -1.91 | -0.02 -0.02 -0.01 | 0.00 0.01 | 2.74 2.72"]}, "curves_in_HSE06": {"columns": "x | Q in u½Å | the cell's energy in eV above its own minimum, of C_O–Ta_Hf(-1) | of C_O–Ta_Hf(-2). Brackets mark a point that the curve leaves out, as one charge's electrons are changing their state there or before it, and a dash one that wasn't obtained.", "points": ["-1.12 | -4.37 | 2.680 | –", "-0.89 | -3.49 | 1.464 | –", "-0.64 | -2.51 | 0.653 | –", "-0.37 | -1.43 | 0.184 | (0.673)", "0.00 | 0.00 | 0.000 | (0.476)", "0.25 | 0.98 | 0.068 | 0.318", "0.50 | 1.95 | 0.253 | 0.160", "0.75 | 2.93 | 0.541 | 0.044", "1.00 | 3.90 | 0.924 | 0.000", "1.45 | 5.67 | 1.865 | 0.175", "1.83 | 7.14 | 2.903 | 0.617", "2.23 | 8.70 | 4.269 | 1.408", "2.65 | 10.32 | 5.988 | 2.602"]}, "host_crystal": {"primitive_cell_Å": ["0.0000 5.0511 0.0000", "-0.0077 0.0000 5.0781", "5.2654 0.0000 -0.0080"], "supercell_matrix": [[-2, 1, -1], [1, -2, -1], [-1, -2, 1]], "nearest_image_Å": 12.5, "means_over_directions_in_r²SCAN": {"optical_permittivity": 4.88, "static_permittivity": 23.6, "mean_longitudinal_optical_phonon_meV": 83}, "masses_of_one_band_and_valley_in_HSE06": {"electron": {"density_of_states": 1.8, "harmonic_mean": 1.8}, "hole": {"density_of_states": 2.5, "harmonic_mean": 1.7}}}, "notes_on_the_results": {"notes_with_values_in_HSE06_unless_they_name_another_method": ["This C_O–Ta_Hf(-1) lies 0.03 eV above the lowest that was found at that charge, which lies on site 4 of O's 4 kinds (2 Hf and 2 Zr at a mean 2.19 Å in the crystal). The level between the two charges' lowest states, which needs a change of site, is at 5.29 eV from the valence band's edge.", "C_O–Ta_Hf(-2) is never the lowest charge (a negative U), by at least 0.08 eV: -1 and -3 are equal at 5.21 eV from the valence band's edge, though their lowest states and its own aren't all on one kind of site.", "In r²SCAN the level lies outside the gap, so one of the two charges would give up its carrier to a band."]}, "run_times": ["HSE06 relaxation and search for lower electronic states in our DFT code, 3 runs (144 atoms): 33 s each on one H100.", "HSE06 in our DFT code: both charges' relaxations, the points of both curves, and the searches for lower electronic states (144 atoms): 230 s on one H100.", "HSE06 relaxation of the perfect supercell, and band edges in the primitive cell, in our DFT code (144 atoms): 24 s on one H200.", "HSE06 electron–phonon couplings with the band edges in our DFT code (144 atoms): 157 s on one H100.", "DD-r²SCAN in our DFT code: both charges' relaxations, the points of both curves, and the searches for lower electronic states (144 atoms): 280 s on one H100.", "DD-r²SCAN relaxation of the perfect supercell, and band edges in the primitive cell, in our DFT code (144 atoms): 24 s on one H200.", "HISS in our DFT code: both charges' relaxations, the points of both curves, and the searches for lower electronic states (144 atoms): 352 s on one H100.", "HISS relaxation of the perfect supercell, and band edges in the primitive cell, in our DFT code (144 atoms): 34 s on one H200.", "r²SCAN in our DFT code: both charges' relaxations, the points of both curves, and the searches for lower electronic states (144 atoms): 851 s on 32 vCPUs (Intel Xeon 6975P-C).", "r²SCAN relaxation of the perfect supercell, and band edges in the primitive cell, in our DFT code (144 atoms): 17 s on 32 vCPUs (AMD EPYC)."]}